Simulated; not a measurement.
{"formula": "Na2HfSi4O11", "space_group": "C2/c", "property": "electric field gradients and quadrupole couplings", "method": {"name": "r²SCAN", "program": "dft", "known_error": "In our tests on 74 crystals, 83 quadrupole couplings of various elements lay typically 10% from the measured ones, and within 25% four times in five, though small ones can be far off."}, "notes": ["The gradients are for atoms at rest. Vzz is the tensor's principal value of largest size. A coupling is the size of eQVzz/h, for the isotope's tabulated quadrupole moment Q (Stone, IAEA, INDC(NDS)-0833, 2021). A site's number counts its element's sites in the structure's order.", "Spin–orbit coupling is left out, which can move the gradients at and beside Hf. In our tests it moved some heavy elements' by next to nothing, and Bi's in Bi₂Se₃ by over half.", "The remaining notes are on the crystal's structure and ground state.", "The gap in r²SCAN is typically 20 to 30% too narrow, by our tests."], "values": {"sites": {"Na1": {"Vzz_1e21_V_per_m2": 0.78, "asymmetry": 0.38, "Vzz_axis": "at 90° to its shortest bond (to O)", "isotope": "23Na", "quadrupole_coupling_size_MHz": 1.95, "highest_NQR_line_MHz": 0.999}, "Na2": {"Vzz_1e21_V_per_m2": -2.09, "asymmetry": 0.08, "Vzz_axis": "towards a neighbouring O", "isotope": "23Na", "quadrupole_coupling_size_MHz": 5.27, "highest_NQR_line_MHz": 2.64}, "Hf": {"Vzz_1e21_V_per_m2": 16.9, "asymmetry": 0.39, "isotope": "177Hf", "quadrupole_coupling_size_MHz": 1381, "highest_NQR_line_MHz": 291}, "Si1": {"Vzz_1e21_V_per_m2": -2.05, "asymmetry": 0.45}, "Si2": {"Vzz_1e21_V_per_m2": -2.95, "asymmetry": 0.62}, "O1": {"Vzz_1e21_V_per_m2": 7.97, "asymmetry": 0.43, "isotope": "17O", "quadrupole_coupling_size_MHz": 4.93, "highest_NQR_line_MHz": 1.43}, "O2": {"Vzz_1e21_V_per_m2": 4.93, "asymmetry": 0.51, "isotope": "17O", "quadrupole_coupling_size_MHz": 3.05, "highest_NQR_line_MHz": 0.876}, "O3": {"Vzz_1e21_V_per_m2": 8.32, "asymmetry": 0.24, "isotope": "17O", "quadrupole_coupling_size_MHz": 5.15, "highest_NQR_line_MHz": 1.53}, "O4": {"Vzz_1e21_V_per_m2": 8.22, "asymmetry": 0.35, "isotope": "17O", "quadrupole_coupling_size_MHz": 5.09, "highest_NQR_line_MHz": 1.49}, "O5": {"Vzz_1e21_V_per_m2": 5.1, "asymmetry": 0.42, "isotope": "17O", "quadrupole_coupling_size_MHz": 3.16, "highest_NQR_line_MHz": 0.917}, "O6": {"Vzz_1e21_V_per_m2": 5.11, "asymmetry": 0.35, "isotope": "17O", "quadrupole_coupling_size_MHz": 3.16, "highest_NQR_line_MHz": 0.928}}}, "structure": {"cell": {"a": 11.028, "b": 10.086, "c": 8.575, "beta": 100.38}, "sites": [["Na", "4e", 0, 0.5761, 0.25], ["Na", "4e", 0, 0.8949, 0.25], ["Hf", "4c", 0.25, 0.25, 0], ["Si", "8f", 0.0497, 0.2826, 0.4275], ["Si", "8f", 0.236, 0.0705, 0.3592], ["O", "4e", 0, 0.3407, 0.25], ["O", "8f", 0.0566, 0.2677, 0.9687], ["O", "8f", 0.1152, 0.1401, 0.4142], ["O", "8f", 0.1427, 0.3984, 0.5058], ["O", "8f", 0.212, 0.0859, 0.8525], ["O", "8f", 0.2392, 0.3674, 0.8038]], "relaxed_in": "r²SCAN", "starting_structure": "a guess, made by putting other elements into another crystal's structure, and relaxing or resizing it with learned potentials"}, "ground_state": {"method": "r²SCAN", "program": "dft", "energy_above_hull_meV_per_atom": 0, "magnetic_order": "none"}, "run_times": {"this_property": ["r²SCAN single point with electric field gradients (36 atoms, 100 k-points): 21 s on 16 vCPUs (Intel Xeon)."]}}